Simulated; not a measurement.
{"formula": "InTe", "space_group": "R3m", "property": "phonon spectrum", "method": {"name": "harmonic phonons by finite displacements in r²SCAN+rVV10", "program": "The DFT code for the forces and phonopy 4.13 for the interpolation, with our own scripts for the force constants and sums", "known_error": "In our tests of r²SCAN on insulators without moments, the highest optical frequency at Γ, without any longitudinal shift, was typically 1.3% from the measured one (91 crystals) and the entropy at 298 K 1.2% (62), with nine in ten within about 6 and 4%, but one soft polar mode was 30% too low."}, "notes": ["The force constants are from frozen waves at 8 distinct wavevectors, on a superlattice that is at least 17 Å across.", "The LO–TO splitting is from Born charges and ε∞ found by perturbation theory with r²SCAN.", "The sums over the modes are given whether or not the crystal survives to each temperature, and leave out anharmonicity and thermal expansion.", "An instability between the calculated wavevectors could be missed, as could a weak one to a uniform strain.", "The Debye temperature is that of a Debye spectrum with the same mean frequency, and can lie far from the usual one, which rests on the sound waves.", "The dispersion's lines are in the reciprocal axes of the conventional cell, and run from Γ up to the wave that doubles the primitive cell. A point with * is interpolated, which is least sure for the lowest branches, and can make a real mode imaginary. At ζ = 0 the longitudinal modes have their shift for that direction.", "Wavevectors q are in the reciprocal axes of the conventional cell.", "The values leave out spin–orbit coupling.", "The remaining notes are on the crystal's structure and ground state.", "Without spin–orbit coupling, a narrow gap in r²SCAN+rVV10 of a compound of Sb, Te, Hg or Tl can be too wide as well as too narrow."], "structure": {"cell": {"a": 4.312, "c": 26.659}, "sites": [["In", "3a", 0, 0, 0], ["In", "3a", 0, 0, 0.1042], ["Te", "3a", 0, 0, 0.2816], ["Te", "3a", 0, 0, 0.4894]], "relaxed_in": "r²SCAN+rVV10", "starting_structure": "a calculated one from the Open Quantum Materials Database"}, "values": {"has_imaginary_modes": false, "highest_frequency_cm-1": 206, "optical_frequencies_at_gamma_cm-1": [34, 34, 91, 141, 141, 144, 144, 156, 206], "frequencies_at_zone_boundary_cm-1": {"q = (0, 0, 3/2)": [17, 17, 28, 32, 32, 85, 139, 139, 146, 146, 161, 206], "q = (1/2, 0, 1/2)": [35, 39, 47, 52, 74, 107, 142, 145, 146, 155, 158, 203], "q = (0, 1/2, 1)": [39, 41, 45, 50, 76, 105, 140, 146, 147, 157, 157, 203]}, "dispersion_cm-1": {"(ζ, 0, 0)": {"ζ = 0": [0, 0, 0, 34, 34, 91, 141, 141, 144, 156, 167, 206], "ζ = 3/8*": [36, 40, 51, 51, 71, 99, 141, 141, 145, 157, 161, 202], "ζ = 3/4": [28, 32, 47, 49, 68, 91, 135, 140, 145, 159, 163, 202], "ζ = 9/8*": [23, 24, 35, 38, 49, 85, 139, 140, 145, 154, 160, 204], "ζ = 3/2": [39, 41, 45, 50, 76, 105, 140, 146, 147, 157, 157, 203]}, "(ζ, ζ, 0)": {"ζ = 0": [0, 0, 0, 34, 34, 91, 141, 141, 144, 156, 167, 206], "ζ = 1/6*": [32, 43, 51, 55, 64, 90, 136, 142, 146, 156, 163, 201], "ζ = 1/4": [40, 44, 57, 67, 72, 98, 138, 146, 149, 152, 157, 200], "ζ = 1/3*": [39, 44, 62, 72, 75, 101, 139, 148, 150, 152, 154, 200], "ζ = 1/2": [39, 41, 45, 50, 76, 105, 140, 146, 147, 157, 157, 203]}, "(0, 0, ζ)": {"ζ = 0": [0, 0, 0, 34, 34, 91, 141, 141, 144, 144, 161, 206], "ζ = 3/8*": [6, 6, 10, 34, 34, 90, 141, 141, 145, 145, 161, 206], "ζ = 3/4*": [11, 11, 19, 33, 33, 88, 140, 140, 145, 145, 161, 206], "ζ = 9/8*": [15, 15, 26, 32, 32, 86, 140, 140, 145, 145, 161, 206], "ζ = 3/2": [17, 17, 28, 32, 32, 85, 139, 139, 146, 146, 161, 206]}}, "density_of_states": {"bin_width_cm-1": 20, "percent_of_modes": [1, 12, 18, 10, 5, 3, 8, 30, 4, 0, 8]}, "mean_frequency_cm-1": 107, "mean_frequency_by_element_cm-1": {"In": 112, "Te": 102}, "debye_temperature_of_the_mean_frequency_K": 205, "widest_gap_cm-1": 33, "branch_groups": [{"branches": 5, "range_cm-1": [0, 76], "kinetic_energy_percent": {"In": 51, "Te": 49}}, {"branches": 1, "range_cm-1": [84, 107], "kinetic_energy_percent": {"Te": 82, "In": 18}}, {"branches": 5, "range_cm-1": [135, 167], "kinetic_energy_percent": {"Te": 51, "In": 49}}, {"branches": 1, "range_cm-1": [200, 206], "kinetic_energy_percent": {"In": 85, "Te": 15}}], "zero_point_energy_meV_per_atom": 19.9, "vibrational_free_energy_meV_per_atom": {"50 K": 18, "100 K": 10, "200 K": -21, "298 K": -63, "600 K": -237, "1000 K": -528}, "vibrational_entropy_J_per_K_mol_atoms": {"50 K": 9.7, "100 K": 21.2, "200 K": 36.5, "298 K": 46.0, "600 K": 63.2, "1000 K": 75.9}, "isochoric_heat_capacity_J_per_K_mol_atoms": {"50 K": 12.9, "100 K": 20.0, "200 K": 23.5, "298 K": 24.3, "600 K": 24.8, "1000 K": 24.9}, "isochoric_specific_heat_at_298_K_J_per_g_K": 0.2, "mean_on_site_force_constant_N_per_m": {"In": 109, "Te": 96}, "rms_displacement_along_one_axis_at_298_K_Å": {"In": 0.137, "Te": 0.13}, "rms_displacement_along_one_axis_at_0_K_Å": {"In": 0.045, "Te": 0.043}, "rms_displacement_by_axis_at_298_K_Å": {"In": {"c": 0.146, "perpendicular to c": 0.132}, "Te": {"c": 0.142, "perpendicular to c": 0.124}}}, "measured": ["Measured on InTe (I4/mcm): Debye temperature 169 K (single crystal, calorimetric, T^3 term of the specific heat).", "Measured on InTe (I4/mcm): heat capacity 50.68 J/(mol K), or 25.34 J/(K·mol of atoms) (298.15 K, adiabatic calorimetry).", "Measured on InTe (I4/mcm): heat capacity 50.68 J/(mol K) (298.15 K, adiabatic calorimetry).", "Measured on InTe (I4/mcm): heat capacity 25.34 J/(K·mol of atoms) (298.15 K, adiabatic calorimetry).", "Measured on InTe (I4/mcm): standard entropy 105.7 J/(mol K) (298 K)."], "ground_state": {"method": "r²SCAN+rVV10", "program": "dft", "energy_above_hull_meV_per_atom": 0, "magnetic_order": "none"}, "notes_on_the_results": {"notes": ["The optical frequencies at Γ are without the shift of the longitudinal modes, which takes none above the highest.", "The zone's boundary is listed only where a wave doubles the cell. The softest mode there has 51% of its kinetic energy on Te and 49% on In, and moves the atoms mostly perpendicular to c."]}, "run_times": {"this_property": ["r²SCAN+rVV10 single point (4 atoms, 512 k-points): 20 s on 4 vCPUs (Intel Xeon).", "r²SCAN+rVV10 single point, 56 runs: from 6 s (4 atoms, 512 k-points) to 84 s (16 atoms, 128 k-points) on 16 vCPUs, summing to 41 min.", "r²SCAN DFPT permittivity and Born charges with their ground state (4 atoms, 338 k-points, further k-points of its own for the field's response): 33 s on 16 vCPUs (AMD EPYC).", "phonopy, phonon spectrum and thermal properties from given force constants (4 atoms): 3 s on 4 vCPUs (Intel Xeon).", "phonopy, phonon density of states from given force constants (4 atoms): 2 s on 4 vCPUs (Intel Xeon).", "phonopy, phonon dispersion from given force constants (4 atoms): 3 s on 4 vCPUs (Intel Xeon).", "Together these used 11 vCPU-hours."]}}